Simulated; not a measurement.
{"formula": "Gd3Pt5", "space_group": "P-62m", "property": "Bader charges", "method": {"name": "r²SCAN, with Bader's analysis of the density", "program": "our DFT code", "known_error": "In our tests on over 100 crystals, our DFT code's and VASP's mean charges of an element differed by 0.01 e in the median, and by about 0.3 e at most, in perchlorates, where our DFT code's match a calculation with all the electrons."}, "notes": ["Sites are numbered by element in the order of the structure's list, and are given only where an element's atoms differ by 0.05 e or more.", "A Bader charge is not an oxidation state: in a salt it's usually smaller, and in an alloy it also counts how the atoms share the space.", "Our own script averages the atoms' charges, and gives any maximum of the density on a bond between two like atoms of a non-metal or metalloid to those atoms.", "Electrons between the atoms, as in an electride, count as an atom's unless the density has a maximum there.", "The values leave out spin–orbit coupling.", "The remaining notes are on the crystal's structure and ground state.", "r²SCAN can choose the wrong magnetic order in a metal."], "caution": "The crystal's structure or ground state is in some doubt; see the notes after the results.", "structure": {"cell": {"a": 7.002, "c": 3.882}, "sites": [["Gd", "3f", 0.3661, 0, 0], ["Pt", "2d", "1/3", "2/3", 0.5], ["Pt", "3g", 0.7738, 0, 0.5]], "relaxed_in": "r²SCAN", "starting_structure": "a calculated one, made by putting other elements into a structure from the Materials Project or the Crystallography Open Database and relaxing it with the learned potential PET-OMat"}, "values": {"mean_charges_e": {"Gd": 1.7, "Pt": -1.02}, "charges_of_unlike_sites_e": {"Pt1": -1.2, "Pt2": -0.89}, "mean_basin_volumes_Å3": {"Gd": 16.0, "Pt": 23.4}}, "ground_state": {"method": "r²SCAN", "program": "our DFT code", "energy_above_hull_meV_per_atom": 0, "magnetic_order": "antiferromagnetic", "kind_of_order_is_decided_in_this_method": false}, "notes_on_the_results": {"notes": ["The remaining notes are on the crystal's structure and ground state.", "The magnetic order is undecided, since the lowest states are too close to rank with confidence."]}, "run_times": {"this_property": ["Our DFT code, r²SCAN single point with Bader charges (16 atoms, 7×7×7 k-mesh, spin-polarised): 5.4 min on 16 vCPUs (Intel Xeon)."]}}